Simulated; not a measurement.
{"formula": "Cu2CdSiS4", "space_group": "Pmn2_1", "property": "point defect", "of": {"defect": "Cu on Cd's site"}, "method": {"name": "HSE06 supercell at one k-point, with the atoms held where r²SCAN left them after a search in PBEsol, and corrected for its size", "program": "VASP 6.6.1, with our DFT code for the band gap and the permittivities, and pydefect 0.10.1 for the correction", "known_error": "This sort of defect wasn't checked systematically, but donors' levels deeper than 0.1 eV were 0.3 eV from measured ones on average, and anion vacancies' 0.5 eV."}, "notes": ["Charges from +1 to −3 were calculated, in a supercell of 64 atoms whose images lie 11.8 Å apart. There, at one mean-value k-point, away from Γ, VASP relaxed 13 defect structures with PBEsol, and then, with r²SCAN, the best at each charge that the defect held. A relaxation stops, often at its first step in the second functional, once it is predicted to gain under 4 meV more in the first or 8 meV in the second, and that gain is counted. One that runs out of steps may have up to 50 meV left. The size correction (after Kumagai and Oba) uses a static permittivity of 8.5 to 9.7 by axis.", "Where Cu has a partly filled d or f shell, its levels are less sure, since its structures and spins are r²SCAN's, and a hybrid too can misplace such a shell.", "Only the nearest neighbours are listed, so longer bonds may be left out.", "The remaining notes are on the crystal's structure and ground state.", "r²SCAN puts Cu's and Ag's filled d levels too high, so such a compound's gap is typically 0.6 to 1.1 eV too narrow, and can close."], "caution": "Some of these results are doubtful; see the notes after them.", "structure": {"cell": {"a": 7.611, "b": 6.44, "c": 6.239}, "sites": [["Cu", "4b", 0.2484, 0.1752, 0], ["Cd", "2a", 0, 0.3468, 0.4969], ["Si", "2a", 0, 0.6809, 0.9934], ["S", "2a", 0, 0.359, 0.9042], ["S", "2a", 0, 0.7086, 0.3361], ["S", "4b", 0.2238, 0.8405, 0.8653]], "relaxed_in": "r²SCAN", "starting_structure": "a calculated one from the Materials Project"}, "values": {"host_band_gap_eV": 2.33, "stable_charges": [0, -1], "transition_levels": [{"charges": "0/-1", "above_valence_band_eV": null, "below_conduction_band_eV": null}]}, "ground_state": {"method": "r²SCAN", "program": "our DFT code", "energy_above_hull_meV_per_atom": 0, "magnetic_order": "none"}, "notes_on_the_results": {"notes": ["VASP then ran HSE06 on two of the defect's structures and on the perfect cell, with the atoms held. Those are the states that were stable in r²SCAN or might become so, and the hybrid hasn't tested any other charge. The valence-band top is the perfect cell's highest level, moved by r²SCAN's step from its k-point to the true top, and the gap of 2.3 eV is HSE06's by our DFT code.", "A carrier is widely spread in the hybrid. In so small a cell its exchange with itself and the size correction then make its level too deep, so that isn't settled. In our tests such acceptors came out 0.15 to 0.35 eV deeper than measured.", "As the Fermi level rises through the gap, the defect's charge goes from 0 to −1. (0/−1) isn't settled, and came out 0.27 eV above the valence-band top and 2.07 eV below the conduction-band bottom. No positive state was found to be stable in the gap.", "Counting from the valence-band top, the study from r²SCAN's energies, in the same gap, has (0/−1) shallow, about 0.13 eV from the valence-band top by a hydrogen-like model.", "At a charge of −1, it has 4 S at 2.32 to 2.39 Å, where Cd had 4 S at 2.55 Å. At a charge of 0, with one unpaired electron and 37% of the atoms' spin on six Cu and one S, it has 4 S at 2.31 to 2.38 Å, where Cd had 4 S at 2.55 Å.", "At a charge of 0 a carrier has a wide orbital, which in so small a cell gains up to 0.11 eV too much by exchange with itself, so it may be bound that much less."]}, "run_times": {"this_property": ["Our DFT code, r²SCAN single point (16 atoms, 36 k-points): 34 s on 4 vCPUs (Intel Xeon).", "Our DFT code, HSE06 single point with band energies (16 atoms, 54 k-points, bands at 1 k-point): 2.4 min on 16 vCPUs (Intel Xeon).", "Our DFT code, r²SCAN single point with band energies (16 atoms, 64 k-points, bands at 4 k-points): 17 s on 4 vCPUs (AMD EPYC).", "Our DFT code, r²SCAN DFPT Γ-point phonons, permittivity and Born charges with their ground state (16 atoms, 72 k-points, 72-point k-mesh for the density and further k-points of its own for the field's response): 86 s on 16 vCPUs (AMD EPYC).", "pydefect, finite-size charge corrections, 13 runs: 2 to 3 s each on 4 vCPUs (AMD EPYC), summing to 36 s.", "Its runs, timed or not, include those on the perfect crystal, and the semilocal search for the defect's structures."]}}